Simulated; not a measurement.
{"formula": "AgV2O6H", "space_group": "C2/c", "property": "Bader charges", "method": {"name": "r²SCAN, with Bader's analysis of the density", "program": "our DFT code", "known_error": "In our tests on over 100 crystals, our DFT code's and VASP's mean charges of an element differed by 0.01 e in the median, and by about 0.3 e at most, in perchlorates, where our DFT code's match a calculation with all the electrons."}, "notes": ["Sites are numbered by element in the order of the structure's list, and are given only where an element's atoms differ by 0.05 e or more.", "A Bader charge is not an oxidation state: in a salt it's usually smaller, and in an alloy it also counts how the atoms share the space.", "Our own script averages the atoms' charges, and gives any maximum of the density on a bond between two like atoms of a non-metal or metalloid to those atoms.", "The remaining notes are on the crystal's structure and ground state.", "r²SCAN puts Cu's and Ag's filled d levels too high, so such a compound's gap is typically 0.8 to 1.5 eV too narrow, and can close."], "structure": {"cell": {"a": 10.744, "b": 9.647, "c": 5.763, "beta": 106.9}, "sites": [["Ag", "4e", 0, 0.1528, 0.25], ["V", "8f", 0.2402, 0.4092, 0.2247], ["O", "8f", 0.0936, 0.101, 0.6794], ["O", "8f", 0.1754, 0.2558, 0.1905], ["O", "8f", 0.1878, 0.502, 0.9488], ["H", "4e", 0, 0.8864, 0.25]], "relaxed_in": "r²SCAN", "starting_structure": "a calculated one from the Alexandria database"}, "values": {"mean_charges_e": {"Ag": 0.81, "V": 2.29, "O": -1.01, "H": 0.67}, "charges_of_unlike_sites_e": {"O1": -1.08, "O2": -0.89, "O3": -1.05}, "mean_basin_volumes_Å3": {"Ag": 19.5, "V": 7.6, "O": 16.4, "H": 1.2}}, "ground_state": {"method": "r²SCAN", "program": "our DFT code", "energy_above_hull_meV_per_atom": 56, "magnetic_order": "none"}, "notes_on_the_results": {"notes": ["The basins leave out 6% of the cell, where the density is under 0.001 electrons per bohr³."]}, "run_times": {"this_property": ["Our DFT code, r²SCAN single point with Bader charges (20 atoms, 144 k-points): 6 s on 16 vCPUs (AMD EPYC)."]}}